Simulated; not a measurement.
{"formula": "MgCdZn2Se4", "space_group": "I-42m", "property": "relaxed structure and formation energy", "method": {"name": "r²SCAN+rVV10", "program": "dft", "known_error": "On compounds with a large volume per atom in our tests, it missed measured formation enthalpies by 0.06 eV per atom and volumes by 1.7% on average. Its competing phases and elements may have used any of our builds. Put on one zero, their energies agreed within 0.13 meV per atom in nine of ten, but about one magnetic run in fifty ended in another state."}, "notes": ["A learned potential took the relaxation's first steps, and DFT finished it. No distortion of lower symmetry was looked for, except any that an order of spins or orbitals brings, so the crystal may be unstable against one.", "The hull is built from a list of measured and predicted phases of these elements, in the same method. Most of those were relaxed by a learned potential and then loosely by DFT, which in a few left the potential's cell as it was.", "Our list of phases has no other structure of this formula, so none was compared.", "The gap in r²SCAN+rVV10 is typically 20 to 30% too narrow, by our tests."], "values": {"formation_energy_eV_per_atom": -0.942, "energy_above_hull_meV_per_atom": 22, "cohesive_energy_eV_per_atom": 3.11, "band_gap_eV": 1.91, "gap_is_direct": true, "least_direct_gap_eV": 1.91, "density_g_per_cm3": 4.9, "volume_Å3_per_atom": 24.71, "magnetic_order": "none", "dimensions_of_bonding": 3, "is_polar": false, "nearest_neighbours_Å": {"Zn–Se": 2.46, "Mg–Se": 2.55, "Cd–Se": 2.63}, "neighbours": {"Mg": "4 Se at 2.55 Å [MgSe₄ tetrahedron, angles 103 to 113°]", "Cd": "4 Se at 2.63 Å [CdSe₄ tetrahedron]", "Zn": "4 Se at 2.46 Å [ZnSe₄ tetrahedron]", "Se": "2 Zn at 2.46 Å, 1 Mg at 2.55 Å and 1 Cd at 2.63 Å"}, "lowest_mixture_of_other_formulas": [{"formula": "ZnSe", "space_group": "F-43m", "share_of_atoms": 0.5, "formation_energy_eV_per_atom": -0.828, "structure_is_from": "the Materials Project"}, {"formula": "CdSe", "space_group": "P6_3mc", "share_of_atoms": 0.25, "formation_energy_eV_per_atom": -0.726, "structure_is_from": "the Materials Project"}, {"formula": "MgSe", "space_group": "Fm-3m", "share_of_atoms": 0.25, "formation_energy_eV_per_atom": -1.473, "structure_is_from": "the Materials Project"}], "energy_above_that_mixture_meV_per_atom": 22}, "structure": {"cell": {"a": 5.795, "c": 11.774}, "sites": [["Mg", "2a", 0, 0, 0], ["Cd", "2b", 0, 0, 0.5], ["Zn", "4d", 0, 0.5, 0.25], ["Se", "8i", 0.2438, 0.2438, 0.1343]], "relaxed_in": "r²SCAN+rVV10", "before_relaxation": {"source": "a calculated one from the Alexandria database", "space_group": "I-42m", "cell": {"a": 5.889, "c": 11.938}, "sites": [["Mg", "2a", 0, 0, 0], ["Cd", "2b", 0, 0, 0.5], ["Zn", "4d", 0, 0.5, 0.25], ["Se", "8i", 0.2436, 0.2436, 0.1339]]}}, "notes_on_the_results": {"notes": ["Through its 4 Se, Mg shares corners with 4 Cd and 8 Zn. Through its 4 Se, Cd shares corners with 4 Mg and 8 Zn. Through its 4 Se, Zn shares corners with 4 Mg, 4 Cd and 4 Zn (Zn–Se–Zn 113°).", "The formation energy is relative to hcp Mg, hcp Cd, hcp Zn and trigonal Se.", "No moments survive from a start with parallel spins.", "The band gap is direct, at Γ."]}, "run_times": {"relaxation_and_ground_state": ["The learned potential PET-MAD, first guess at the structure, which DFT may not use (8 atoms): 9 s on 4 vCPUs (Intel Xeon).", "r²SCAN+rVV10 single point, 2 runs (8 atoms): 9 s (75 k-points, spin-polarised) and 12 s (200 k-points) on 4 vCPUs.", "r²SCAN+rVV10 relaxation (8 atoms, 75 k-points, 5 steps): 20 s on 4 vCPUs (Intel Xeon Platinum 8375C).", "r²SCAN+rVV10 single point with band energies, 2 runs (8 atoms, 75 k-points): 7 s (bands at 3 k-points) and 16 s (bands at 49 k-points) on 4 vCPUs (Intel Xeon).", "Together these used 4.9 vCPU-minutes."]}}